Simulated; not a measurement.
{"property": "capture of carriers at a defect's level", "host": "monoclinic ZrO₂", "formula": "ZrO2", "space_group": "P2_1/c", "defect": "Cl on a site of O", "symbol": "Cl_O", "level": "(+1/0)", "lies_on": "site 2 of O's 2 kinds (3 Zr at a mean 2.09 Å in the crystal)", "series": ["Capture at the levels of Cl_O in monoclinic ZrO₂", "Capture at the (+1/0) level of Cl_O in monoclinic ZrO₂, alone and with a neighbouring defect", "Capture at the (+1/0) level of defects on a site of O in monoclinic ZrO₂", "Capture at the (+1/0) level of Cl on an anion's site, in several hosts"], "method": "Every value is calculated by DFT, and not measured, in our plane-wave PAW DFT code. Each is under its method's name: the screened hybrid HSE06; DD-r²SCAN, which is r²SCAN with a share of 1/ε∞ = 0.206 of unscreened exact exchange; the middle-range hybrid HISS; or plain r²SCAN, whose gap is too narrow. The cell has 144 sites, on r²SCAN's lattice, with one mean-value k-point and smooth cutoffs centred on 510 eV (HSE06 and HISS) and 540 eV (DD-r²SCAN and r²SCAN). Each charge's start came from a search of many sites, shapes and spins in r²SCAN and HSE06, on an earlier build. HSE06 relaxed those starts. To find two states that a downhill path joins, one charge's structure is then given the other charge and relaxed. Each method relaxed both states at those spins, and followed each along the line through the minima, with closed shells kept unpolarised. Lower electronic states were searched for at both minima's structures, and not at the other points. The points take a looser SCF tolerance than the default, which moved a test's energy by under 0.2 meV. Where the carrier leaves its orbital on the defect, the difference of the two curves is extended as a straight line. Levels have Kumagai and Oba's correction (Phys. Rev. B 89, 195205), and count from that method's own band edges. The ions beyond the cell are added, as a second vibration that a point charge displaces, to the relaxation energies, Huang–Rhys factors, light, barriers and cross-sections. Cross-sections follow Alkauskas, Yan and Van de Walle (Phys. Rev. B 90, 075202), on each method's anharmonic curves. All take HSE06's electron–phonon coupling with the bands within 26 meV of the edge, uncorrected for the cell's charge, and a point charge's Sommerfeld factor at HSE06's harmonic mean mass. That analysis is by our own code. There is no spin–orbit coupling, dispersion term, vibrational entropy or narrowing of the gap by vibrations.", "lab_check": {"result": "This kind missed most of the marks that were set before it was compared with measurements. Only its levels passed. The figures are HSE06's, mostly for Si, Ge and GaN, and no gate oxide or silicon nitride was checked.", "levels": "Passed in HSE06 and DD-r²SCAN, and missed in the other two. 55 of 57 were found, and missed by 0.13 eV on average (10% of the gap), and by up to 0.67. DD-r²SCAN's missed by 0.13, HISS's by 0.18 and r²SCAN's by 0.28. Differences within a host missed by 0.14 eV, which is 90% of their mean size, though those over 0.2 eV had the right sign in 93% of pairs. The only three in oxides (Ga₂O₃ and ZnO) were all about 0.4 eV too shallow (34 to 71% of their depth). HSE06's gaps of GaN and AlN are 8% too narrow, and the other hybrids' 5 to 16% too wide. Oxides' gaps may be further off.", "relaxation_energies": "Missed. 20 were too large by 0.17 eV on average (53% of the measured mean), as an offset and not a factor, and the other hybrids' were larger still. In GaN about 0.07 eV of that comes from how the measured ones are defined. Changes within a host were good to 28%, and those over 0.1 eV had the right sign in 96% of pairs. Ten phonon energies were 37% too low, largely as they leave out the ions beyond the cell.", "light": "Missed. All 16 energies were too low, by 0.45 eV on average (17%; DD-r²SCAN's missed by 12% and HISS's by 11%) and by up to 1.3 in ZnO, though changes over 0.2 eV within a host all had the right sign. Ten widths in GaN were within 11% on average, but their order was unreliable.", "cross_sections": "Missed badly. 30 of 44 got a value. The 16 that release under three times their relaxation energy were off by a median factor of 10, and by up to 10⁵. The other 14 were off by a median factor of about 6,000, and by up to 10¹⁰ or more, nearly all too low, as were all 7 at attractive centres.", "barriers": "Missed. The cross-sections' own had a value for only 11, which missed by 0.02 eV on average, or as much as their size. Of the 16 classical barriers on the curves, 8 were under 0.1 eV, and the rest were 0.12 to 2.3 eV. So a high barrier or a small cross-section here doesn't show that the real capture is slow."}, "known_error": "A random sample, of 69 levels of 25 defects, was repeated in HSE06 in a cell about twice as large, at one k-point. In gaps over 2 eV the levels moved by 0.3% of the gap on average, the relaxation energies by 1.5% of their mean and the barriers by 5% of theirs. In narrower gaps those were 1.3%, 7% and 27%, the last mostly in a few cases. Cross-sections typically moved under twofold, but at worst by over 10⁵ (in Ge). By the later, fuller set of those repeats, about one in nine distances between the minima, and one in seven Huang–Rhys factors, moved by 10% or more. Searching 26 crossings in all coordinates changed their barriers by about 20% of their mean, and lowered 5 by over 0.1 eV. In a small cell, VASP's HSE06 repeated 172 sums of the two relaxation energies to 0.3% of their mean in the wider gaps, and to 0.5% in the narrower. In one more it ended in another electronic state, and was 55% higher. A barrier that rests on an extended curve is rough. Searching 61 defects again, with three times the random moves, found a lower state at 7 of their 183 stable charges (4%).", "definitions": "Q is the mass-weighted distance along the straight line from the higher charge's minimum (x = 0) to the lower's (x = 1). A charge's relaxation energy is its energy at the other's structure above its own minimum. Its phonon energy is from the cell's curvature along Q about that minimum, and its Huang–Rhys factor counts the phonons in its relaxation. A barrier on the curves is the least classical energy at which the two states meet, with the carrier at its band's edge. Tunnelling or a crossing off the line can make a real activation energy far lower, and a repulsive centre's field adds to it. Marcus's is (released − λ)²/4λ, for the mean relaxation energy λ, where the two are within twofold. A capture is inverted if it releases more than the final charge's relaxation energy. Light's energies are vertical ones, between the level and that band's edge. They're given where they lie in the gap and both charges keep the carrier on the defect, and don't show that it glows. A width is at half height, for a Gaussian. It takes one vibration along the line for all those in the cell, and so is narrower than they would give wherever soft and stiff ones both take part. A cross-section is for direct capture by many phonons alone, into one final structure, and is the coefficient over √(3kT/m), with the density-of-states mass. It leaves out capture through excited or hydrogen-like states, other vibrations, Auger capture and light, so a real one can be far larger. The carrier is taken to be in its band, though many oxides trap holes by themselves. A host's atom between the sites, with an empty site beside it, has sometimes just swung aside by about 1 Å, with its bonds whole. A small v is a vacancy.", "notes_with_values_in_HSE06_unless_they_name_another_method": ["In this host HSE06 traps a hole with no defect, about 0.18 eV from its band's edge. So a defect binds one only by as much as its level is deeper than that."], "band_gap_eV": {"HSE06": 5.29, "DD-r²SCAN": 6.01, "HISS": 6.14, "r²SCAN": 4.15}, "level_above_valence_band_eV": {"HSE06": 4.89, "DD-r²SCAN": 5.31, "HISS": 5.59, "r²SCAN": 4.05}, "distance_between_the_minima_u½Å": {"HSE06": 1.72, "DD-r²SCAN": 1.81, "HISS": 1.77, "r²SCAN": 1.32}, "longest_move_of_an_atom_Å": {"HSE06": 0.17, "DD-r²SCAN": 0.18, "HISS": 0.18, "r²SCAN": 0.13}, "part_of_each_relaxation_energy_from_ions_beyond_the_cell_eV": 0.27, "states": [{"charge": 1, "net_spin_μB": 0, "structure_in_HSE06": "One Cl lies 0.61 Å from a 3-fold site of O, with 3 Zr at 2.43 to 2.60 Å and 9 O at 2.64 to 3.10 Å. Only an atom's twelve nearest neighbours are counted, and others may be as near as the last.", "relaxation_energy_eV": {"HSE06": 0.88, "DD-r²SCAN": 0.95, "HISS": 0.99, "r²SCAN": 0.63}, "phonon_energy_meV": {"HSE06": 41, "DD-r²SCAN": 42, "HISS": 44, "r²SCAN": 42}, "Huang_Rhys_factor": {"HSE06": 18.0, "DD-r²SCAN": 19.0, "HISS": 19.0, "r²SCAN": 12.0}}, {"charge": 0, "net_spin_μB": 1, "structure_in_HSE06": "One Cl lies 0.61 Å from a 3-fold site of O, with 3 Zr at 2.44 to 2.60 Å and 9 O at 2.64 to 3.13 Å. Only an atom's twelve nearest neighbours are counted, and others may be as near as the last.", "relaxation_is_a_rough_one_from_an_extended_curve_in": "HSE06, DD-r²SCAN, HISS and r²SCAN", "relaxation_energy_eV": {"HSE06": 0.71, "DD-r²SCAN": 0.67, "HISS": 0.77, "r²SCAN": 0.52}, "phonon_energy_meV": {"HSE06": 37, "DD-r²SCAN": 38, "HISS": 40, "r²SCAN": 28}, "Huang_Rhys_factor": {"HSE06": 15.0, "DD-r²SCAN": 14.0, "HISS": 15.0, "r²SCAN": 12.0}}], "electron_capture": {"reaction": "Cl_O(+1) + e⁻ → Cl_O(0)", "centre": "attractive", "energy_released_eV": {"HSE06": 0.4, "DD-r²SCAN": 0.7, "HISS": 0.54, "r²SCAN": 0.11}, "barrier_rests_on_an_extended_curve_in": "HSE06, DD-r²SCAN, HISS and r²SCAN", "barrier_on_the_curves_eV": {"HSE06": 0.04, "DD-r²SCAN": 0.0, "HISS": 0.02, "r²SCAN": 0.08}, "Marcus's_barrier_eV": {"HSE06": 0.05, "DD-r²SCAN": 0.0, "HISS": 0.03, "r²SCAN": 0.09}, "absorbed_light_that_frees_the_carrier_eV": {"HSE06": 1.28, "DD-r²SCAN": 1.65, "HISS": 1.53, "r²SCAN": 0.74}, "doubts_on_the_cross_section": "A value over 1.4e-14 cm² passes what s-wave scattering allows at 300 K, so it only shows that the capture is very fast.", "direct_multiphonon_cross_section_at_300_K_cm²": {"HSE06": 3.9e-13, "DD-r²SCAN": 1.7e-12, "HISS": 7.7e-13, "r²SCAN": 4.2e-14}, "its_range_among_the_hybrids_in_decades": 0.6, "in_HSE06": {"coupling_eV_per_u½Å": 0.11, "coupling_taken_at": "Cl_O(0)", "Sommerfeld_factor_at_300_K": 9.7, "coefficient_at_300_K_cm³_per_s": 2.6e-06, "cross_section_cm²": {"150 K": 7.3e-13, "450 K": 2.8e-13}, "its_activation_energy_near_300_K_eV": -0.02}}, "hole_capture": {"reaction": "Cl_O(0) + h⁺ → Cl_O(+1)", "centre": "neutral", "energy_released_eV": {"HSE06": 4.89, "DD-r²SCAN": 5.31, "HISS": 5.59, "r²SCAN": 4.05}, "barrier_on_the_curves_eV": {"HSE06": "over 2.5", "DD-r²SCAN": "over 2.5", "HISS": "over 2.5", "r²SCAN": "over 2.5"}, "Marcus's_barrier_eV": {"HSE06": "over 2.5", "DD-r²SCAN": "over 2.5", "HISS": "over 2.5", "r²SCAN": "over 2.5"}, "emitted_light_eV": {"HSE06": 4.01, "DD-r²SCAN": 4.36, "HISS": 4.61, "r²SCAN": 3.42}, "its_width_at_0_K_eV": {"HSE06": 0.53, "DD-r²SCAN": 0.55, "HISS": 0.56, "r²SCAN": 0.5}, "doubts_on_the_cross_section": "In HSE06 the capture releases over three times its relaxation energy, where one vibration gives far too little, and other routes usually take over.", "direct_multiphonon_cross_section_at_300_K_cm²": {"HSE06": "under 1e-24", "DD-r²SCAN": "under 1e-24", "HISS": "under 1e-24", "r²SCAN": "under 1e-24"}, "in_HSE06": {"coupling_eV_per_u½Å": 0.008, "coupling_taken_at": "Cl_O(0)", "Sommerfeld_factor_at_300_K": 1.0}}, "agreement_between_methods": {"the_level_lies": {"in the gap's upper half": "HSE06, DD-r²SCAN, HISS and r²SCAN"}, "the_lower_barrier_on_the_curves_is": {"the electron's": "HSE06, DD-r²SCAN, HISS and r²SCAN"}, "the_electron's_capture_is": {"not inverted": "HSE06, HISS and r²SCAN", "inverted": "DD-r²SCAN"}, "the_hole's_capture_is": {"inverted": "HSE06, DD-r²SCAN, HISS and r²SCAN"}, "range_of_λ_among_the_hybrids_as_percent_of_its_mean": 10}, "atoms_in_HSE06": {"orbital_that_takes_the_carrier": "By Löwdin's projections at x = 0.5 and one k-point, which can make like atoms differ, it has 38% on Zr1 (mostly d), 15% on Zr6 (mostly d), 5% on Zr5 (mostly d) and 5% on Zr4 (mostly d), and 9% on the half of the atoms that is furthest from the defect.", "bonds_and_near_distances_that_change_most_Å_from_+1_to_0": ["Zr1–Zr6 3.27 → 3.12", "O7–Zr5 2.306 → 2.166", "Zr1–O5 2.145 → 2.238", "Zr1–O7 2.025 → 2.101", "Zr1–O6 2.210 → 2.277", "O2–Zr4 2.095 → 2.033", "Zr6–O8 2.007 → 2.062"], "columns": "atom | place at x = 0, in Å from the defect's middle | move to x = 1, in Å | moments at x = 0 and 1, in μB | Bader charges likewise", "nearest_atoms": ["Cl1 | 0.00 0.00 0.00 | -0.03 -0.01 -0.01 | 0.00 0.02 | -0.69 -0.70", "Zr1 | -2.23 -0.93 0.19 | -0.02 -0.07 0.04 | 0.00 0.40 | 2.66 2.38", "Zr2 | 1.18 2.10 -0.35 | -0.01 -0.01 0.01 | 0.00 0.00 | 2.68 2.67", "Zr3 | 0.59 -0.41 2.50 | -0.01 0.00 -0.01 | 0.00 0.01 | 2.70 2.69", "O1 | 2.06 0.83 1.43 | -0.01 0.00 -0.01 | 0.00 0.00 | -1.39 -1.39", "O2 | -0.90 -2.44 -0.46 | 0.06 -0.03 -0.04 | 0.00 0.03 | -1.33 -1.33", "O3 | 0.37 1.37 -2.31 | 0.00 0.00 0.00 | 0.00 0.00 | -1.33 -1.34", "O4 | -1.21 -1.43 2.07 | -0.01 -0.03 0.00 | 0.00 0.00 | -1.34 -1.35", "O5 | -2.63 0.65 -1.21 | -0.02 0.01 -0.02 | 0.00 0.01 | -1.38 -1.39", "O6 | -3.03 0.72 1.41 | -0.02 0.04 0.01 | 0.00 0.01 | -1.39 -1.39", "Zr4 | 0.95 -3.40 -0.21 | 0.00 0.00 -0.02 | 0.00 0.03 | 2.73 2.71", "O7 | -3.62 -1.99 1.22 | -0.14 0.02 0.10 | 0.00 0.05 | -1.37 -1.40", "Zr5 | -4.64 -0.33 2.45 | 0.02 0.00 0.00 | 0.00 0.04 | 2.73 2.71", "Zr6 | -4.23 -3.48 -0.24 | 0.07 0.06 0.01 | 0.00 0.19 | 2.72 2.61", "O8 | -5.38 -4.95 0.52 | 0.03 0.01 0.00 | 0.00 0.00 | -1.33 -1.34"]}, "curves_in_HSE06": {"columns": "x | Q in u½Å | the cell's energy in eV above its own minimum, of Cl_O(+1) | of Cl_O(0). Brackets mark a point that the curve leaves out, as one charge's electrons are changing their state there or before it, and a dash one that wasn't obtained.", "points": ["-2.08 | -3.59 | 2.602 | (2.808)", "-1.53 | -2.63 | 1.400 | (1.637)", "-1.00 | -1.72 | 0.600 | (0.860)", "-0.48 | -0.83 | 0.139 | (0.415)", "0.00 | 0.00 | 0.000 | (0.256)", "0.25 | 0.43 | 0.038 | (0.198)", "0.50 | 0.86 | 0.151 | 0.105", "0.75 | 1.29 | 0.340 | 0.029", "1.00 | 1.72 | 0.605 | 0.000", "1.56 | 2.69 | 1.485 | 0.167", "2.06 | 3.54 | 2.572 | 0.616", "2.57 | 4.42 | 4.017 | 1.410", "3.10 | 5.34 | 5.854 | 2.608"]}, "host_crystal": {"primitive_cell_Å": ["5.1534 0.0000 -0.0098", "0.0000 5.2249 0.0000", "-0.8617 0.0000 5.2606"], "supercell_matrix": [[-1, -2, -1], [1, -2, 1], [-2, 1, 1]], "nearest_image_Å": 12.5, "means_over_directions_in_r²SCAN": {"optical_permittivity": 4.86, "static_permittivity": 20.1, "mean_longitudinal_optical_phonon_meV": 87}, "masses_of_one_band_and_valley_in_HSE06": {"electron": {"density_of_states": 3.1, "harmonic_mean": 1.4}, "hole": {"density_of_states": 3.3, "harmonic_mean": 2.6}}}, "run_times": ["HSE06 relaxation and search for lower electronic states in our DFT code, 3 runs (144 atoms): 22 to 32 s each on one H100.", "HSE06 in our DFT code: both charges' relaxations, the points of both curves, and the searches for lower electronic states (144 atoms): 186 s on one H100.", "HSE06 relaxation of the perfect supercell, and band edges in the primitive cell, in our DFT code (144 atoms): 16 s on one H200.", "HSE06 electron–phonon couplings with the band edges in our DFT code (144 atoms): 94 s on one H100.", "DD-r²SCAN in our DFT code: both charges' relaxations, the points of both curves, and the searches for lower electronic states (144 atoms): 226 s on one H100.", "DD-r²SCAN relaxation of the perfect supercell, and band edges in the primitive cell, in our DFT code (144 atoms): 24 s on one H200.", "HISS in our DFT code: both charges' relaxations, the points of both curves, and the searches for lower electronic states (144 atoms): 231 s on one H100.", "HISS relaxation of the perfect supercell, and band edges in the primitive cell, in our DFT code (144 atoms): 33 s on one H200.", "r²SCAN in our DFT code: both charges' relaxations, the points of both curves, and the searches for lower electronic states (144 atoms): 773 s on 32 vCPUs (AMD EPYC 9755).", "r²SCAN relaxation of the perfect supercell, and band edges in the primitive cell, in our DFT code (144 atoms): 12 s on 32 vCPUs (AMD EPYC)."]}